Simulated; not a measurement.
{"formula": "Zr", "space_group": "P6_3/mmc", "property": "sound speeds, the Debye temperature, and rough estimates of the thermal conductivity", "method": {"name": "Christoffel's equation for sound, starting from the crystal as relaxed in revPBE", "program": "dft", "run_in": "revPBE", "by_quantity": ["Debye temperature, longitudinal speed of sound, transverse speed of sound: revPBE, from the elastic constants"], "in_general": "The elastic constants, from strained cells in the ground state's own method, give the speeds and the Debye temperature. Cahill's model gives the conductivity of a glass, and Slack's formula a rough one for the crystal, with no scattering calculated and the anharmonicity guessed from Poisson's ratio. In our test on 51 measured crystals, with r²SCAN's elastic constants, Slack's was typically off by a factor of 2.6, either way. The ground state's own program gives the stresses. Our own scripts fit the elastic constants to them, and apply the published formulas."}, "values": {"longitudinal_sound_speed_of_a_polycrystal_in_km/s": 4.66, "shear_sound_speed_of_a_polycrystal_in_km/s": 2.38, "Debye_mean_of_the_sound_speeds_in_km/s": 2.65, "highest_sound_speed_in_any_direction_in_km/s": 5.01, "lowest_sound_speed_in_any_direction_in_km/s": 2.09, "acoustic_impedance_of_a_polycrystal_in_MRayl": 29.7, "Debye_temperature_from_the_elastic_constants_in_K": 275, "least_lattice_thermal_conductivity_at_300_K_by_Cahill's_model_in_W/(m_K)": 0.59, "lattice_thermal_conductivity_at_300_K_by_Slack's_formula_in_W/(m_K)": null}, "structure": {"cell": {"a": 3.252, "c": 5.196}, "sites": [["Zr", "2c", "1/3", "2/3", 0.25]], "relaxed_in": "revPBE", "starting_structure": "a measured one from the Crystallography Open Database"}, "notes_on_the_results": {"notes": ["Sound, from the elastic constants by the DFT code's revPBE: in a polycrystal 4.66 km/s lengthwise and 2.38 in shear, from a bulk modulus of 90.4 GPa, a shear modulus of 35.9 GPa and a density of 6.37 g/cm³. Its acoustic impedance is 29.7 MRayl.", "The three waves' speeds in km/s are 4.73, 2.55 and 2.09 along a; 5.01, 2.09 and 2.09 along c. Over all directions they range from 2.09 to 5.01.", "Debye temperature: 275 K, from a mean speed of 2.65 km/s, which is over the single crystal's directions and weights the slowest waves most.", "Cahill's model gives 0.59 W/(m K) at 300 K for the conductivity that its lattice would have as a glass, which is roughly the least that it could have.", "In revPBE it is a metal, whose electrons carry and scatter heat, so Slack's estimate is left out."]}, "run_times": {"this_calculation": ["revPBE relaxation in a fixed cell for the elastic constants, 2 runs (2 atoms, 10,000 k-points, 1 step): 6 s each on 4 vCPUs (AMD EPYC).", "revPBE relaxation in a fixed cell for the elastic constants, 2 runs (2 atoms, 10,000 k-points, 3 steps): 12 to 29 s each on 16 vCPUs (AMD EPYC).", "Together these used 12 vCPU-minutes."]}}